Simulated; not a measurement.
{"formula": "SrHfN2", "space_group": "R-3m", "property": "point defect", "of": {"defect": "Mn on Hf's site"}, "method": {"name": "HSE06 supercell at one k-point, with the atoms held where r²SCAN left them after a search in PBEsol, and corrected for its size", "program": "VASP 6.6.1, with our DFT code for the band gap and the permittivities, our DFT code for the step to the valence-band top, and pydefect 0.10.1 for the correction", "known_error": "Twelve levels of V to Ni in five semiconductors, none an oxide or halide, lay 0.2 eV too near the valence band on average and up to 0.75. Any check of this hybrid's levels against measurement, here or in the notes, used r²SCAN's step from the supercell's highest filled level to the valence-band top. None was repeated with the hybrid's own step, which is used here. That step is calculated in our DFT code, and is taken to be the same in VASP."}, "notes": ["Charges from +3 to −1 were calculated, in a supercell of 64 atoms whose images lie 9.7 Å apart. There, at one mean-value k-point, away from Γ, VASP relaxed 30 defect structures with PBEsol, and then, with r²SCAN, the best at each charge that the defect held. A relaxation stops, often at its first step in the second functional, once it is predicted to gain under 4 meV more in the first or 8 meV in the second, and that gain is counted. One that runs out of steps may have up to 50 meV left. The size correction (after Kumagai and Oba) uses a static permittivity of 39 to 143 by axis.", "Where Mn has a partly filled d or f shell, its levels are less sure, since its structures and spins come from semilocal functionals, and a hybrid too can misplace such a shell.", "Only the nearest neighbours are listed, so longer bonds may be left out.", "The remaining notes are on the crystal's structure and ground state.", "A real form can lie above another if it is made at high pressure or temperature. DFT can also misrank two forms, as r²SCAN puts rutile above anatase, and hcp Co above bcc."], "caution": "The crystal's structure or ground state is in some doubt; see the notes after the results.", "structure": {"cell": {"a": 3.341, "c": 17.712}, "sites": [["Sr", "3a", 0, 0, 0], ["Hf", "3b", 0, 0, 0.5], ["N", "6c", 0, 0, 0.2328]], "relaxed_in": "r²SCAN", "starting_structure": "a calculated one from the Materials Project"}, "values": {"host_band_gap_eV": 1.19, "stable_charges": [0, -1], "transition_levels": [{"charges": "0/-1", "above_valence_band_eV": 0.72, "below_conduction_band_eV": 0.47}]}, "ground_state": {"method": "r²SCAN", "program": "our DFT code", "energy_above_hull_meV_per_atom": 17, "magnetic_order": "none"}, "notes_on_the_results": {"notes": ["VASP then ran HSE06 on five of the defect's structures and on the perfect cell, with the atoms held. Those are the states that were stable in r²SCAN or might become so, with any other spin that lay lowest in PBEsol but that neither of the two could hold, and the hybrid hasn't tested any other charge. The valence-band top is the perfect cell's highest level, moved by HSE06's own step from its k-point to the true top, and the gap of 1.2 eV is HSE06's by our DFT code. These values leave out spin–orbit coupling, which narrows the ground state's gap by 0.04 eV. The step from the perfect cell's highest filled level to the valence-band top is 0.46 eV, by two HSE06 runs in our DFT code on r²SCAN's structures: the perfect supercell at its one k-point, and the crystal's own cell on a k-mesh. Having only one k-point shifts that level, usually downwards through the exact exchange, and counting the step from it cancels that error.", "As the Fermi level rises through the gap, the defect's charge goes from 0 to −1. (0/−1) lies 0.72 eV above the valence-band top and 0.47 eV below the conduction-band bottom. No positive state was found to be stable in the gap (though the crossing (+1/0) lies only 0.25 eV inside the valence band).", "Counting from the valence-band top, the study from r²SCAN's energies, in the same gap, has (+1/0) at 0.14 eV; (0/−1) at 1.17 eV. Not all of that study's levels are settled.", "At a charge of 0, with three unpaired electrons and 88% of the atoms' spin on one Mn, it has 3 N at 1.93 to 1.96 Å, where Hf had 6 N at 2.26 Å (of which 3 N are now 2.56 to 2.65 Å away), and lies 0.3 Å off the site. At a charge of −1, with four unpaired electrons and 93% of the atoms' spin on one Mn, it has 6 N at 2.19 to 2.37 Å, where Hf had 6 N at 2.26 Å.", "The remaining notes are on the crystal's structure and ground state.", "The crystal lies 17 meV per atom above another structure of this formula, one from the Materials Project in space group P4/nmm.", "At its size, the gap in r²SCAN is typically 20 to 40% too narrow, by our tests, and can be under half the real one."]}, "run_times": {"this_property": ["Our DFT code, r²SCAN single point (4 atoms, 196 k-points): 7 s on 4 vCPUs (Intel Xeon).", "Our DFT code, HSE06 single point (4 atoms, 256 k-points): 21 s on 16 vCPUs (AMD EPYC).", "Our DFT code, r²SCAN single point with band energies (4 atoms, 432 k-points, bands at 4 k-points): 10 s on 4 vCPUs (Intel Xeon).", "Our DFT code, r²SCAN DFPT Γ-point phonons, permittivity and Born charges with their ground state (4 atoms, 400 k-points, 1,350-point k-mesh for the density and further k-points of its own for the field's response): 3.5 min on 4 vCPUs (AMD EPYC).", "pydefect, finite-size charge corrections, 33 runs: 2 to 3 s each on 4 vCPUs, summing to 74 s.", "Our DFT code, HSE06 single point of the perfect supercell for the step to the valence-band top (64 atoms, 1 k-point): 24 s on 16 vCPUs (Intel Xeon).", "Our DFT code, HSE06 single point with band edges for the step to the valence-band top (4 atoms, 405 k-points): 37 s on 16 vCPUs (Intel Xeon).", "Its runs, timed or not, include those on the perfect crystal, and the semilocal search for the defect's structures."]}}